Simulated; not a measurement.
{"formula": "YAuO2", "space_group": "P6_3/mmc", "property": "effective masses", "method": {"name": "r²SCAN without spin–orbit coupling or phonons, as the bare bands' conductivity masses, averaged over each edge's carriers at 300 K", "program": "The DFT code and BoltzTraP2 26.3.1", "known_error": "In our tests against HSE06 with spin–orbit coupling, r²SCAN's mean masses were 8% off for the electrons of 12 semiconductors and 13% off for the holes of nine, which were mostly too light."}, "notes": ["A carrier's mass is the harmonic mean over directions.", "The distance to the next band is the least at one k-point, among the states within 0.1 eV of the edge.", "Spin–orbit coupling on its heavy atoms can change the masses markedly.", "The remaining notes are on the crystal's structure and ground state.", "In our tests on compounds of Rh, Ir, Pd, Pt or Au with oxygen or a halogen, the gap in r²SCAN was typically 30 to 50% narrower than HSE06's, which may itself be too wide.", "With spin–orbit coupling a gap in r²SCAN is usually too narrow, so it needn't be nearer the real one than the gap without."], "values": {"electron_mass_mₑ": 0.49, "electron_masses_by_direction_mₑ": {"in the ab plane": 0.4, "along c": 0.87}, "electron_density_of_states_mass_mₑ": 1.1, "effective_density_of_conduction_states_at_300_K_per_cm3": 3e+19, "conduction_bottom_at": "M", "distance_to_the_next_conduction_band_eV": 0.38, "hole_mass_mₑ": 1.2, "hole_masses_by_direction_mₑ": {"in the ab plane": 0.86, "along c": 8.7}, "hole_density_of_states_mass_mₑ": 9.4, "effective_density_of_valence_states_at_300_K_per_cm3": 7.2e+20, "valence_top_at": "M", "distance_to_the_next_valence_band_eV": 0.0}, "structure": {"cell": {"a": 3.556, "c": 12.05}, "sites": [["Y", "2a", 0, 0, 0], ["Au", "2c", "1/3", "2/3", 0.25], ["O", "4f", "1/3", "2/3", 0.0824]], "relaxed_in": "r²SCAN", "starting_structure": "a calculated one from the Materials Project"}, "ground_state": {"method": "r²SCAN", "program": "dft", "energy_above_hull_meV_per_atom": 59, "magnetic_order": "none"}, "run_times": {"this_property": ["r²SCAN single point with band energies, 4 runs (8 atoms, 98 k-points): from 4 s (bands at 5 k-points) to 8 s (bands at 156 k-points) on 4 vCPUs (AMD EPYC), summing to 23 s.", "r²SCAN single point with band energies, 3 runs (8 atoms, 98 k-points): from 7 s (bands at 246 k-points) to 11 s (bands at 320 k-points) on 16 vCPUs (AMD EPYC), summing to 25 s.", "BoltzTraP2, band interpolation and Boltzmann transport (8 atoms, 5 bands, 436 irreducible k-points): 46 s on 4 vCPUs (AMD EPYC).", "Together these used 11 vCPU-minutes."]}}